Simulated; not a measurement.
{"formula": "GeSe2", "space_group": "Fdd2", "property": "Seebeck coefficient against doping and temperature", "of": {"carriers": "holes"}, "method": {"name": "Boltzmann equation at a constant relaxation time, on HSE06's bands with spin–orbit coupling, as our own script fitted them to its levels and r²SCAN's", "program": "The DFT code and BoltzTraP2 26.3.1", "known_error": "In our only tests with gaps over 1 eV in r²SCAN, on three oxides and TiCoSb, whose gaps reach 2.2 eV, it fell short of all 14 measured coefficients, typically by a third. Our checks add no k-points between the lines that a note describes, so a value can occasionally be off by several times what they show, above all where many bands cross near an edge, as in a supercell."}, "notes": ["Each mass is that of one parabolic band with as many holes and the same conductivity or Seebeck coefficient.", "The values without an axis are for grains of all orientations side by side.", "While one sign of carrier conducts, the coefficient depends on how the relaxation time changes with energy, and not on its length. The second set of values has scattering in proportion to the density of states, which in doped crystals missed measurements by more, nearly always falling short, and sometimes had the wrong sign.", "Doping only moves the Fermi level in the static crystal's bands, which is crude at 10²¹ per cm³. Phonon drag and polarons are left out, and whether the crystal can be so doped or so heated isn't calculated.", "The remaining notes are on the crystal's structure and ground state.", "The gap in r²SCAN+rVV10 is typically 20 to 30% too narrow, by our tests."], "caution": "Some of these results are doubtful; see the notes after them.", "values": {"net_doping_per_cm3": [1e+18, 1e+19, 1e+20, 1e+21], "seebeck_coefficient_microvolt_per_K": {"300 K": [674, 477, 286, 119], "600 K": [766, 567, 370, 178], "900 K": [808, 610, 412, 216]}, "seebeck_coefficient_with_scattering_by_density_of_states_microvolt_per_K": {"300 K": [558, 360, 169, 22], "600 K": [687, 489, 292, 116], "900 K": [757, 558, 362, 177]}, "seebeck_coefficient_by_axis_microvolt_per_K": {"a": {"300 K": [655, 457, 266, 103], "600 K": [749, 551, 353, 162], "900 K": [797, 599, 401, 207]}, "b": {"300 K": [null, null, null, null], "600 K": [null, null, null, null], "900 K": [null, null, null, null]}, "c": {"300 K": [682, 484, 293, 126], "600 K": [777, 578, 381, 190], "900 K": [819, 620, 422, 226]}}, "conductivity_over_relaxation_time_1e18_per_ohm_m_s": {"300 K": [0.0082, 0.082, 0.76, 5.1], "600 K": [0.0041, 0.041, 0.41, 3.4], "900 K": [0.003, 0.03, 0.3, 2.7]}, "conductivity_over_relaxation_time_by_axis_1e18_per_ohm_m_s": {"a": {"300 K": [0.016, 0.16, 1.4, 8.6], "600 K": [0.0069, 0.069, 0.67, 5.4], "900 K": [0.0048, 0.048, 0.47, 4.1]}, "b": {"300 K": [null, null, null, null], "600 K": [null, null, null, null], "900 K": [null, null, null, null]}, "c": {"300 K": [0.0046, 0.045, 0.43, 3.0], "600 K": [0.0025, 0.025, 0.24, 2.1], "900 K": [0.0019, 0.019, 0.19, 1.8]}}, "fermi_level_below_the_valence_band_top_eV": {"300 K": [-0.14, -0.08, -0.02, 0.05], "600 K": [-0.36, -0.24, -0.12, 0.01], "900 K": [-0.59, -0.41, -0.23, -0.04]}, "conductivity_mass_in_electron_masses": {"300 K": [3.4, 3.5, 3.7, 5.5], "600 K": [6.8, 6.8, 7.0, 8.2], "900 K": [9.3, 9.3, 9.4, 10]}, "seebeck_mass_in_electron_masses": {"300 K": [4.1, 4.1, 4.2, 4.5], "600 K": [4.1, 4.1, 4.1, 3.9], "900 K": [3.8, 3.8, 3.8, 3.7]}, "highest_power_factor_over_relaxation_time_1e10_W_per_m_K2_s": {"300 K": 8.5, "600 K": 11, "900 K": 13}, "doping_at_that_power_factor_per_cm3": {"300 K": 4e+20, "600 K": 9e+20, "900 K": 1e+21}, "seebeck_coefficient_at_that_power_factor_microvolt_per_K": {"300 K": 174, "600 K": 190, "900 K": 216}, "gap_of_these_bands_eV": 2.42}, "structure": {"cell": {"a": 12.382, "b": 23.671, "c": 7.163}, "sites": [["Ge", "8a", 0, 0, 0], ["Ge", "16b", 0.1235, 0.1383, -0.0163], ["Se", "16b", 0.0484, 0.0746, 0.2051], ["Se", "16b", 0.0579, 0.1288, 0.6748], ["Se", "16b", 0.0866, 0.2306, 0.0891]], "relaxed_in": "r²SCAN+rVV10", "starting_structure": "a calculated one from the Materials Project"}, "ground_state": {"method": "r²SCAN+rVV10", "program": "dft", "energy_above_hull_meV_per_atom": 11, "magnetic_order": "none"}, "notes_on_the_results": {"notes": ["The bands are r²SCAN's, corrected by a fit to HSE06's own levels at 36 k-points. Near the edges the fit misses a point that is left out of it by about 7 meV, on average.", "The bands have a gap of 2.42 eV, against a gap of 1.84 eV in r²SCAN with spin–orbit coupling.", "Within 0.3 eV of their top, the valence bands have maxima at Γ (one valley), at the zone-boundary point k = (0, 1, 0) (one valley, 0.04 eV lower), at the zone-boundary point k = (1, 1, 0) (one valley, with one spin, 0.05 eV lower), at a point near k = (1, 1, 0.2) (2 valleys, with one spin, 0.05 eV lower) and further off at other points. Here k is in the reciprocal axes of the conventional cell. Valleys with a barrier of under 15 meV between them count as one. Where the coupling parts the spins, a valley that is named for a point may lie beside it. Where two bands cross, the interpolation can make the crossing look like a valley.", "The sums count the calculated bands' states within 1.2 eV of the band edges, with BoltzTraP2's limit on the Fermi function's argument (fd._FD_XMAX) set to 60. For the second set, our script finds the mean squared velocity at each energy in bins of 0.005 meV, on up to eight randomly shifted k-meshes.", "BoltzTraP2 interpolated the bands from 259 k-points that symmetry leaves distinct, and misses further points near the edges by about 2 meV. The crystal's lattice planes lie up to 11.8 Å apart, so each k-point near a band edge was put on a line of 12 across the zone, at right angles to those planes. As a check, the sums were repeated with lines of half as many, and with a Fourier series that is smoother from one line to the next, each time with other random shifts. That changes the given tables of Seebeck coefficients and conductivities by 3% or less, with a coefficient's size taken as at least 86 μV/K and at most 500. Any that it changes by over 5%, or doesn't give, is null, as is an axis's coefficient wherever its conductivity is. So is any mass or power factor that rests on one, or itself changes by over 10%, or whose best doping isn't settled.", "The highest power factor is sought among the dopings of 10¹⁷ to 10²¹ per cm³ that give the coefficient the carriers' own sign, and leave the Fermi level within 0.5 eV of the gap. At 900 K it is still rising at one of those limits.", "The remaining notes are on the crystal's structure and ground state.", "The crystal lies 11 meV per atom above another structure of this formula, one from the Materials Project in space group I-42d."]}, "run_times": {"this_property": ["r²SCAN single point, 2 runs (18 atoms): 23 s (21 k-points) and 60 s (81 k-points) on 4 vCPUs (Intel Xeon 6975P-C).", "r²SCAN single point with band energies, 4 runs (18 atoms, 21 k-points): from 23 s (bands at 10 k-points) to 74 s (bands at 20 k-points) on 4 vCPUs, summing to 3.2 min.", "r²SCAN+SOC single point with band energies, 10 runs (18 atoms, 21 k-points): from 31 s (bands at 9 k-points) to 4.4 min (bands at 54 k-points) on 16 vCPUs, summing to 16 min.", "Gaussian-process model of a hybrid's correction to the bands, 3 runs: 2 to 3 s each on 4 vCPUs (AMD EPYC), summing to 7 s.", "HSE06+SOC single point with band energies, 5 runs (18 atoms, 15 k-points, bands at 6 k-points, light settings): 13 to 22 min each on 8 vCPUs (AMD EPYC), summing to 92 min.", "BoltzTraP2, band interpolation and Boltzmann transport, 3 runs (18 atoms, 36 bands): from 22 s to 32 s (both of those: 259 irreducible k-points) on 4 vCPUs (AMD EPYC), summing to 82 s.", "BoltzTraP2, band interpolation and search for valleys (18 atoms, 36 bands, 104 irreducible k-points): 5 s on 4 vCPUs (AMD EPYC).", "Together these used 17 vCPU-hours."]}}